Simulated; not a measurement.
{"formula": "Tl2UCl5F", "space_group": "Cm", "property": "refractive index and optical absorption", "method": {"name": "r²SCAN+rVV10 by independent particles, moved to HSE06's gap, without excitons, local fields, phonons or spin–orbit coupling", "program": "dft", "known_error": "We have no test on magnets, and in our tests on 54 other crystals with direct gaps over 1.2 eV, it missed the refractive index measured below the gap by 3% on average."}, "notes": ["Spin–orbit coupling, which is left out, splits a partly filled f shell, and may change the gap and this spectrum markedly.", "The onsets share the error of HSE06's gap. We have no test on such magnets, and in our tests on four magnetic dioxides of actinides HSE06 missed the measured gap by 0.3 eV on average.", "Coordinates of k are in the reciprocal axes of the conventional cell.", "The remaining notes are on the crystal's structure and ground state.", "The ground state's moments on uranium are the spins alone, without the orbital moments that spin–orbit coupling brings. The real moments on uranium, and their order, may be quite different, or they may vanish.", "r²SCAN puts the filled 5f levels of uranium too high and the empty ones too low, so the real gap may be much wider than r²SCAN's, as it was by 1.5 to 2 eV in our tests of three dioxides.", "With spin–orbit coupling a gap in r²SCAN+rVV10 is usually too narrow, so it needn't be nearer the real one than the gap without.", "r²SCAN+rVV10 can choose the wrong magnetic order, or give one to a crystal that really has none."], "caution": "Some of these results are doubtful; see the notes after them.", "structure": {"cell": {"a": 11.915, "b": 7.25, "c": 7.444, "beta": 128.38}, "sites": [["Tl", "2a", 0, 0, 0], ["Tl", "2a", 0.492, 0, 0.4707], ["U", "2a", 0.2423, 0, 0.7157], ["Cl", "2a", 0.5126, 0, 0.0585], ["Cl", "4b", 0.2117, 0.2528, 0.9391], ["Cl", "4b", 0.2951, 0.2546, 0.5201], ["F", "2a", 0.0297, 0, 0.4236]], "relaxed_in": "r²SCAN+rVV10", "starting_structure": "a calculated one from the Alexandria database"}, "values": {"refractive_index_at_long_wavelengths": 1.84, "electronic_permittivity": 3.39, "refractive_index_at_589_nm": 1.87, "refractive_index_at_589_nm_by_polarisation": {"nearly perpendicular to the bc plane": 1.87, "along b": 1.87, "at 9° from c": 1.88}, "birefringence_at_long_wavelengths": 0.018, "birefringence_at_589_nm": 0.018, "abbe_number": 36, "onset_of_direct_absorption_at_1_per_μm_eV": 3.44, "onset_above_band_gap_eV": 0.07, "onset_of_direct_absorption_at_10_per_μm_eV": 5.92, "direct_absorption_at_589_nm_per_μm": 0, "efficiency_of_an_ideal_solar_cell_0.5_μm_thick_by_direct_absorption_percent": 0.7}, "ground_state": {"method": "r²SCAN+rVV10", "program": "dft", "energy_above_hull_meV_per_atom": 39, "magnetic_order": "ferromagnetic", "kind_of_order_is_decided_in_this_method": false}, "notes_on_the_results": {"notes": ["Every transition is moved up by 2.11 eV, which makes the least direct gap 3.40 eV, as in HSE06. The band gap in HSE06 is 3.37 eV, and without phonons nothing is absorbed between the two.", "The transition across r²SCAN+rVV10's least direct gap, at the zone-boundary point k = (0, 0, 0.5), is forbidden or nearly so: its Kane energy 2|p|²/m is under 0.01 eV. No transition at that point up to 3.0 eV higher has a mean Kane energy of 1 eV.", "Some polarisation reaches 1 per μm at 3.42 eV, and each has done so by 3.62 eV. But they don't all reach it at once until 5.14 eV.", "Up to 10 eV, the mean ε₂, smoothed by 0.1 eV, has a peak of 6.2 at 9.3 eV.", "The shift exceeds the gap that it corrects, so the strength of the absorption near the edge is uncertain. Where that absorption is strong, the index is uncertain too, even at long wavelengths. In a magnet one shift for all transitions is crude, and those within an ion's own shell, which colour many such crystals, are missing. With Tl and uranium, spin–orbit coupling could lower the edge by anything from almost nothing to about 1.2 eV, and no value from this spectrum is corrected for that. If p, d or f levels of Tl and uranium form a band edge, spin–orbit coupling mixes them, which can brighten a weak or forbidden transition, though not one that parity forbids, and can shrink the spread between polarisations. r²SCAN+rVV10 misplaces the f levels of uranium, so the transitions from or to them are unreliable.", "The remaining notes are on the crystal's structure and ground state.", "The crystal's relaxation began in space group I4mm with 9 atoms in the primitive cell, and didn't keep that symmetry.", "A partly filled 5f shell has several states in r²SCAN, and a calculation can end in one that is up to 0.1 eV per atom above the lowest, with another gap and another ranking of the magnetic orders. An order of the 5f electrons can distort a crystal far more here than it really does: in our tests it strained a cubic one by 3.5%. In our tests against measurement, r²SCAN bound uranium's fluorides and chlorides too strongly, by 0.06 to 0.24 eV per atom, and most at its highest valences.", "The magnetic order is undecided, since the lowest states are too close to rank with confidence."]}, "run_times": {"this_property": ["HSE06 single point with band energies, 2 runs (9 atoms, 3×3×3 k-mesh, bands at 6 k-points, spin-polarised): 3.7 to 5.3 min each on 16 vCPUs (Intel Xeon).", "PBEsol+U single point, 2 runs (9 atoms, 16 k-points, spin-polarised): 15 s to 2.2 min each on 4 vCPUs (Intel Xeon).", "PBEsol+U search for the lowest filling of the orbitals (9 atoms, 16 k-points, spin-polarised, light settings): 3.3 min on 4 vCPUs (Intel Xeon).", "r²SCAN+rVV10 single point with independent-particle optics, 2 runs (9 atoms, 144 k-points, spin-polarised): 99 s (1 k-point for the optics, 27 empty bands) and 4.3 min (58 empty bands, k·p interpolation between the k-points) on 16 vCPUs.", "Together these used 4.4 vCPU-hours."]}}